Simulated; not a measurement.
{"formula": "ZrNiPt6", "space_group": "C2/m", "property": "orbital make-up of the electronic states", "method": {"name": "r²SCAN, with Löwdin's projections of the states", "program": "our DFT code", "known_error": "In our tests on 61 crystals, our DFT code and VASP agreed within 0.05 eV on a centre and 1 point on a share nine times in ten, but another choice of orbitals often changes a share by 10 to 60% of itself, and typically moves a centre by 0.1 eV, or by 0.3 for an early metal's d and 0.7 for a metal's p."}, "notes": ["Our DFT code projects the states on free atoms' orbitals, made orthogonal by Löwdin's method, and our own script averages over energy, so counts and shares are approximate.", "A shell's centre is the mean energy of the middle 80% of its filled states, over all its element's atoms, and its marks are the means around their 10% and 90% points. Its count includes its share of the bonds, so a formally empty shell has one too.", "Energies are from the Fermi level, and states are counted down to −12 eV, or −17 for Zr 4d. A shell may have gaps between its marks, so its centre is a mean and needn't be a level. Weight in a distant band can pull a mark far out, and the centre too.", "Densities of states are of both spins, and are converged to about 5%, except beside narrow peaks and in dips. Those at the Fermi level are averaged over about 0.1 eV, so beside a steep edge they take in its tail.", "The rest of the states lies in shells that aren't named, such as most elements' outer s, or in no orbital, as between the atoms. Most metals' empty p shells aren't projected on, so their neighbours' counts and shares take in part of that weight.", "These states are calculated without spin–orbit coupling, which would split Pt 5d.", "The remaining notes are on the crystal's structure and ground state.", "r²SCAN can give a metal moments that are too large, or that the real one lacks, and can choose the wrong order."], "values": {"filled_shells": {"Zr 4d": {"electrons_per_atom": 2.9, "centre_eV": -3.43, "lower_mark_eV": -6.2, "upper_mark_eV": -0.7}, "Ni 3d": {"electrons_per_atom": 8.7, "centre_eV": -1.92, "lower_mark_eV": -4.0, "upper_mark_eV": -0.6}, "Pt 5d": {"electrons_per_atom": 9.0, "centre_eV": -3.35, "lower_mark_eV": -5.7, "upper_mark_eV": -0.8}}, "states_at_the_fermi_level_per_eV_per_atom": 0.84, "mean_states_per_eV_per_atom_in_ranges_from_the_fermi_level": {"−1.5 to 0 eV": 1.24, "−0.3 to 0 eV": 1.08, "0 to 0.3 eV": 0.66, "0 to 1.5 eV": 0.46}, "shares_at_the_fermi_level_percent": {"Pt 5d": 76, "Ni 3d": 9, "Zr 4d": 4, "the rest": 11}, "states_at_the_fermi_level_per_eV_per_atom_of_its_element": {"Zr 4d": 0.3, "Ni 3d": 0.59, "Pt 5d": 0.85}}, "structure": {"cell": {"a": 8.878, "b": 3.935, "c": 7.906, "beta": 116.69}, "sites": [["Zr", "2a", 0, 0, 0], ["Ni", "2c", 0, 0, 0.5], ["Pt", "4i", 0.2441, 0, 0.8632], ["Pt", "4i", 0.2553, 0, 0.3825], ["Pt", "4i", 0.4989, 0, 0.2494]], "relaxed_in": "r²SCAN", "starting_structure": "a calculated one from the Alexandria database"}, "ground_state": {"method": "r²SCAN", "program": "our DFT code", "energy_above_hull_meV_per_atom": 87, "magnetic_order": "ferromagnetic"}, "notes_on_the_results": {"notes": ["Within 1.5 eV of the Fermi level the density of states, per eV and atom and averaged over about 0.1 eV, is highest (1.45) at −0.40 eV. Within 1.5 eV of the Fermi level it is lowest (0.30) at +1.15 eV."]}, "run_times": {"this_property": ["Our DFT code, r²SCAN single point with density of states (8 atoms, 10×10×10 k-mesh, 19×19×19 k-mesh for the density of states, spin-polarised): 3.7 min on 16 vCPUs (AMD EPYC)."]}}